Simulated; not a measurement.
{"formula": "LiFePO4", "space_group": "Pnma", "property": "relaxed structure and ground state", "method": {"name": "PBE+D3", "program": "dft", "in_general": "The crystal is relaxed with density functional theory in a plane-wave PAW code, using PBE+D3, with spin. That is PBE, a GGA functional, with the D3(BJ) correction for dispersion forces. DFT starts from a learned potential's guess (PET-MAD or PET-OMat) where that lies near the starting structure, and from the starting structure too where the guess goes far. A few collinear magnetic orders are tried wherever a moment survives, and the relaxation keeps the starting symmetry unless such an order lowers it. All this is at 0 K, for perfectly ordered crystals, without zero-point energy, spin–orbit coupling or a Hubbard U."}, "caution": "Some of these results are doubtful; see the notes after them.", "values": {"volume_Å3_per_atom": 10.43, "density_g_per_cm3": 3.59, "formation_energy_eV_per_atom": -1.999, "band_gap_eV": 0.51, "least_direct_gap_eV": 0.51, "magnetic_order": "antiferromagnetic", "net_spin_moment_μB_per_formula_unit": 0.0, "largest_atomic_spin_moment_μB": 3.29}, "structure": {"cell": {"a": 10.375, "b": 6.001, "c": 4.69}, "sites": [["Li", "4a", 0, 0, 0], ["Fe", "4c", 0.2162, 0.25, 0.4728], ["P", "4c", 0.4058, 0.25, 0.9205], ["O", "4c", 0.0433, 0.25, 0.7116], ["O", "4c", 0.4067, 0.25, 0.2474], ["O", "8d", 0.1661, 0.544, 0.2868]], "relaxed_in": "PBE+D3", "starting_structure": "a measured one from the Crystallography Open Database", "before_relaxation": {"space_group": "Pnma", "cell": {"a": 10.336, "b": 6.006, "c": 4.693}, "sites": [["Li", "4a", 0, 0, 0], ["Fe", "4c", 0.2178, 0.25, 0.4749], ["P", "4c", 0.4051, 0.25, 0.9184], ["O", "4c", 0.0426, 0.25, 0.7055], ["O", "4c", 0.4029, 0.25, 0.2431], ["O", "8d", 0.1657, 0.5468, 0.285]]}}, "measured": ["Measured at 293 K: a = 10.336 Å, b = 6.006 Å and c = 4.693 Å (Janssen et al., Chemistry of Materials, 2013; COD 4001845). The relaxed volume is 0.2% larger. In the measured cell, the relaxed fractional coordinates put every atom within 0.05 Å of its measured place."], "notes_on_the_results": {"notes": ["Relaxed LiFePO₄: space group Pnma, 28 atoms in the primitive cell, 10.43 Å³ per atom, 3.59 g/cm³", "Neighbours: Li has 6 O (2 at 2.07, 2 at 2.14 and 2 at 2.20 Å) [LiO₆ octahedron, angles 72 to 108°]. Fe has 6 O at 2.04 to 2.28 Å [FeO₆ octahedron, uneven bonds, angles 66 to 120°]. P has 4 O (1 at 1.53, 1 at 1.56 and 2 at 1.57 Å). O1 has 1 P at 1.56 Å, 2 Li at 2.07 Å and 1 Fe at 2.11 Å. O2 has 1 P at 1.53 Å, 2 Li at 2.14 Å and 1 Fe at 2.24 Å. O3 has 1 P at 1.57 Å, 2 Fe at 2.04 and 2.28 Å and 1 Li at 2.20 Å. The shortest Li–Li distance is 3.00 Å, Li–Fe 3.31 Å and Fe–Fe 3.87 Å.", "Formation energy: −1.999 eV per atom, from bcc Li (space group Im-3m), ferromagnetic bcc Fe (space group Im-3m), black P (space group Cmce; measured enthalpies usually start from red P or else from white P, which lies higher) and O₂ molecules.", "D3's coefficients for Fe aren't steady in this crystal. As its lengths go from 85% to 102%, their change moves D3's energy by 48 meV per atom, by the program s-dftd3. In our tests of HSE06+D3, crystals in which it moved by over 8 meV per atom typically came out 2% larger in volume than in r²SCAN+rVV10, and others 3% smaller. So this cell and its energy may be false.", "Magnetism: antiferromagnetic, with no net moment. Spins are opposed in all of the Fe–Fe pairs at 3.87 Å and in none at 4.69 Å. The spins form alternating (010) layers, 3.0 Å apart. The moments within atomic spheres, whose radii are about 0.4 of each atom's shortest bond and so grow with it, are Fe ±3.29, O1 ±0.03 μB.", "This is the lowest state found from 14 collinear starts. On the structure relaxed from parallel spins, rougher runs with fewer k-points give the states these energies in meV per Fe, by the share of Fe–Fe pairs that are opposed: this order (all at 3.87 Å, all at 5.41 Å and none at 5.59 Å), −27; half at 3.87 Å, half at 5.41 Å and none at 5.59 Å, −20; all at 3.87 Å, none at 5.41 Å and all at 5.59 Å, −19.8; half at 3.87 Å, half at 5.41 Å and half at 5.59 Å, −19.6; parallel, 0. With each relaxed and with the full k-points, this state lies 27 meV per Fe below parallel spins. The list leaves out further states, from −19.2 up.", "Band gap (PBE+D3): 0.51 eV, direct, at the zone-boundary point k = (0, 0.5, 0.5). Here k is in the reciprocal axes of the conventional cell."], "on_the_method": {"caveats": ["D3's coefficients for Fe aren't steady in this crystal. As its lengths go from 85% to 102%, their change moves D3's energy by 48 meV per atom, by the program s-dftd3. In our tests of HSE06+D3, crystals in which it moved by over 8 meV per atom typically came out 2% larger in volume than in r²SCAN+rVV10, and others 3% smaller. So this cell and its energy may be false.", "D3's coefficients change steeply with this crystal's size, which may have given it a false cell, energy, modulus or magnetic order."]}}, "run_times": {"this_calculation": ["The learned potential PET-OMat, first guess at the structure, which DFT may not use (28 atoms): 9 s on 4 vCPUs (Intel Xeon).", "PBE+D3 single point, 9 runs (28 atoms): from 4 s (48 k-points, light settings) to 1.8 min (48 k-points, spin-polarised, light settings) on 4 vCPUs, summing to 5.7 min.", "PBE+D3 single point, 11 runs (spin-polarised): from 11 s to 32 s (both of those: 56 atoms, 32 k-points, light settings) on 16 vCPUs, summing to 3.6 min.", "PBE+D3 relaxation, 2 runs (28 atoms, 90 k-points, spin-polarised): 2.9 min (13 steps) and 6.9 min (21 steps) on 16 vCPUs.", "PBE+D3 single point with band energies, 3 runs (28 atoms, 120 k-points, spin-polarised): from 31 s (bands at 22 k-points) to 2.0 min (bands at 110 k-points) on 16 vCPUs, summing to 3.0 min.", "s-dftd3, D3 dispersion energies at several volumes (28 atoms): 1 s on 4 vCPUs (AMD EPYC).", "Together these used 4.8 vCPU-hours."]}}